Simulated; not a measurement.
{"formula": "V7Ga", "space_group": "I4/mmm", "property": "magnetic moments under pressure", "method": {"name": "r²SCAN, from cells of slightly less and more volume with the shape and atoms relaxed, at 0 K", "program": "dft", "known_error": "In our tests of r²SCAN on three strongly magnetic metals, the net moment's fall with pressure was within 12% of the measured one in two of them, but three times too small in YFe₂, and in 29 crystals whose d ln m/d ln V was 1 or more, another meta-GGA found no magnetic order in half, and typically differed by a factor of two in the rest."}, "notes": ["r²SCAN can give V, Cr or Mn moments that are too large, or that the real metal lacks, and may then make it far too soft. In one test, on ten metals in which a third or more of the atoms were of those elements and had at least 1 μB, three bulk moduli were 24 to 43% below the measured ones, and the rest within 18%.", "The remaining notes are on the crystal's structure and ground state.", "r²SCAN can give a metal moments that are too large, or that the real one lacks, and can choose the wrong order."], "caution": "Some of these results are doubtful; see the notes after them.", "structure": {"cell": {"a": 4.246, "c": 12.129}, "sites": [["V", "2a", 0, 0, 0], ["V", "4e", 0, 0, 0.2471], ["V", "8g", 0, 0.5, 0.1309], ["Ga", "2b", 0, 0, 0.5]], "relaxed_in": "r²SCAN", "starting_structure": "a calculated one from the Alexandria database"}, "values": {"log_moment_slope_with_log_volume": 3.65, "hydrostatic_bulk_modulus_GPa": 158}, "ground_state": {"method": "r²SCAN", "program": "dft", "energy_above_hull_meV_per_atom": 40, "magnetic_order": "antiferromagnetic"}, "notes_on_the_results": {"notes": ["With 2% less and more volume (steps of 0.02 in ln V), and the shape and atoms relaxed, in the same magnetic order, the pressure changes by +3.27 and −3.03 GPa, which is a bulk modulus of 158 GPa. Each 1% of volume changes a by 0.32% and c by 0.36%.", "The integral of the spin density's size, which is 0.71 μB per atom, changes by −7.59% when squeezed and by +6.99% when stretched, so d ln m/d ln V is 3.65.", "Its elastic constants didn't settle whether the structure is mechanically stable, and these results are for it with its symmetry kept.", "The remaining notes are on the crystal's structure and ground state.", "The crystal lies 40 meV per atom above another structure of this formula, one from our own calculations in space group F4_132."]}, "run_times": {"this_property": ["r²SCAN relaxation in a fixed cell, 5 runs (8 atoms, 800 k-points, spin-polarised): from 17 s to 39 s (both of those: 3 steps) on 16 vCPUs (AMD EPYC), summing to 2.3 min."]}}